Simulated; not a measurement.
{"material": "MoN on AlN(000-1)", "family": "contacts to nitride semiconductors", "design": {"semiconductor": "AlN", "face": "(000-1)", "contact": "MoN"}, "name": "MoN on AlN(000-1)", "semiconductor": "AlN", "semiconductor_face": "(000-1)", "contact": "MoN", "contact_structure": "rock salt", "contact_space_group": "Fm-3m", "spin": "none, so any magnetic order is left out", "terminating_element": null, "segregated_element": null, "method": "Periodic cells of alternating semiconductor and contact, each with two interfaces and its own orientation of the contact, which takes the strain. The learned potential PET-MAD chose each cell's endings and arrangement. Our DFT code then relaxed all but the semiconductor's middle in r²SCAN (PAW, 480 eV). A barrier joins r²SCAN's Fermi level to the bulk's HSE06 band edges through the electrostatic potential in that middle, with spin–orbit coupling in the valence edge. It is the named face's, and the interface energy is the mean of that face's and the opposite one's. The interface energy is against the bulk semiconductor and a bulk supercell of the strained contact that is free to distort, at the chemical potentials given, which are in the middle of any range that is left free, and against the pure element for any added atoms. That supercell has the area in which the cell was searched, and is at least 8 Å thick. The interface energy with no reservoir has each cell at the potentials that favour it least, of those that the two crystals allow. A relaxation has settled once its forces are under 0.12 eV/Å and the next step promises under 0.03 eV, or once they are under 0.35 eV/Å and two steps have gained under 0.03 eV.", "check_against_measurements": {"summary": "This method failed its comparison with measurements on such contacts. Against published electron barriers of 13 contacts on GaN and AlN, it was 1.16 eV off (root mean square), though studies of n-type and p-type layers differ by more than that among themselves. Within one study, the difference between two contacts was 1.00 eV off, which is worse than the 0.42 eV of predicting none. AlGaN₂, BN, most compounds and interface energies are unchecked. That comparison came before the search was made to favour stoichiometric faces, and a rerun of most of its cases was still worse than predicting none. The calculated gaps of GaN and AlN are 3.15 and 5.61 eV, against a measured 3.43 (Liu et al., MRS Proceedings) and 6.02 (Physical Review B 82, 075208, 2010). So these values are this method's, and aren't known to be a real contact's.", "properties": {}}, "notes": ["with one cell, the barrier is that of the arrangement found, and another search could give a different one", "on this polar face the barrier is rough, as the potential's slope in the semiconductor's middle is followed in a straight line to the face", "every interface is clean and at 0 K; the search lets the outer 3 to 4 Å of each crystal mix, which for a reactive metal can take up most or all of the contact, as that may be only 11 Å thick", "the search is short and can miss the lowest arrangement, and the barriers have no image lowering or band bending", "the k-mesh is shifted to leave out the zone's centre, so states at a band's very edge aren't sampled; a negative barrier means that the Fermi level lies in the band, and its size is rough", "VASP supplied the band edges' small steps from the k-mesh to the true extrema, and the spin–orbit shift", "the search could add or remove outer atoms, so the element that meets the contact needn't be the one that usually ends this face"], "electron_barrier_eV": 1.23, "hole_barrier_eV": 4.38, "hse06_band_gap_eV": 5.61, "interface_energy_J_per_m2": 0.21, "interface_energy_with_no_reservoir_J_per_m2": 0.22, "values_are": "means over the cells", "cells_without_a_result": 0, "barrier_standard_error_eV": 0.27, "barrier_standard_error_is": "from the 0.27 eV by which such a contact's cells usually scatter", "chemical_potentials_against_the_elements_eV": {"Al": -3.18, "N": -0.08, "Mo": -0.08}, "cells": [{"contact_face": "(111)", "contact_strains_percent": [1.6, 1.6], "area_angstrom2": 25.1, "formula": "Al24Mo17N41", "electron_barrier_eV": 1.23, "hole_barrier_eV": 4.38, "interface_energy_J_per_m2": 0.21, "rough_electron_barrier_at_the_opposite_face_eV": 3.07, "k_mesh": [6, 6, 1], "largest_force_eV_per_angstrom": 0.141, "relaxation_settled": true, "thickest_mixed_layer_angstrom": 0.0, "contact_atoms": 31, "contact_atoms_over_3.6_angstrom_from_the_semiconductors": 18, "structure_from_the_learned_potential": {"lattice_angstrom": [[4.659, 2.69, 0.0], [-4.659, 2.69, 0.0], [-0.007, -0.002, 34.424]], "species": ["Mo", "Mo", "Mo", "N", "N", "Mo", "Mo", "Mo", "N", "N", "N", "Al", "Al", "Al", "N", "N", "N", "Al", "Al", "Al", "N", "N", "N", "Al", "Al", "Al", "N", "N", "N", "Al", "Al", "Al", "N", "N", "N", "Al", "Al", "Al", "N", "N", "N", "Al", "Al", "Al", "N", "N", "N", "Al", "Al", "Al", "N", "N", "N", "Al", "Al", "Al", "N", "N", "N", "Mo", "Mo", "N", "N", "N", "Mo", "Mo", "Mo", "N", "N", "N", "Mo", "Mo", "Mo", "N", "N", "N", "Mo", "Mo", "Mo", "N", "N", "N"], "cartesian_positions_angstrom": [[-3.101, 3.404, -13.016], [2.948, 3.678, -13.015], [0.161, 3.684, -13.014], [3.103, 1.795, -11.979], [-0.002, 1.794, -11.985], [-1.718, 2.594, -10.75], [-4.487, 2.594, -10.745], [1.554, 2.888, -10.747], [1.555, 0.921, -9.669], [-1.532, 0.886, -9.668], [-0.017, 3.579, -9.668], [1.553, 0.906, -7.756], [-1.545, 0.893, -7.755], [-0.007, 3.583, -7.756], [1.553, 2.695, -7.177], [-1.557, 2.688, -7.178], [-4.654, 2.688, -7.178], [-1.554, 2.689, -5.269], [0.002, -0.001, -5.269], [1.554, 2.691, -5.269], [1.553, 0.897, -4.684], [-1.553, 0.896, -4.684], [-0.001, 3.586, -4.684], [1.553, 0.897, -2.781], [-1.553, 0.897, -2.781], [0.0, 3.586, -2.781], [-1.553, 2.69, -2.193], [0.0, 0.0, -2.193], [1.553, 2.69, -2.193], [-1.553, 2.69, -0.294], [0.0, 0.0, -0.294], [1.553, 2.69, -0.294], [1.553, 0.897, 0.294], [-1.553, 0.897, 0.294], [0.0, 3.586, 0.294], [1.553, 0.897, 2.193], [-1.553, 0.897, 2.193], [0.0, 3.586, 2.193], [-1.553, 2.69, 2.781], [0.0, 0.0, 2.781], [1.553, 2.69, 2.781], [-1.552, 2.691, 4.666], [0.0, -0.0, 4.667], [1.555, 2.689, 4.666], [1.551, 0.895, 5.288], [-1.553, 0.899, 5.288], [0.002, 3.585, 5.288], [1.548, 0.893, 7.161], [-1.554, 0.903, 7.161], [0.006, 3.584, 7.161], [1.566, 2.68, 7.795], [-1.551, 2.705, 7.795], [4.645, 2.683, 7.793], [1.604, 2.65, 9.653], [-1.543, 2.753, 9.654], [-0.059, 5.355, 9.65], [0.075, 3.552, 10.329], [-1.559, 0.976, 10.33], [1.486, 0.848, 10.329], [-0.001, 1.79, 11.98], [1.549, 4.482, 11.883], [4.542, 2.682, 12.877], [-1.503, 2.788, 12.875], [1.611, 2.592, 12.879], [0.145, 3.667, 13.956], [-1.702, 0.984, 13.958], [1.547, 0.723, 13.959], [-0.008, 1.79, 15.137], [-3.115, 1.794, 15.444], [-1.559, 4.482, 15.298], [-0.065, 0.194, 16.643], [1.405, 2.545, 16.642], [-1.362, 2.64, 16.642], [0.144, 3.746, 17.76], [-3.052, 3.375, 17.76], [-1.777, 0.947, 17.76], [-0.007, 1.792, 18.759], [-3.108, 1.794, 19.335], [3.101, 1.792, 18.691], [-4.814, 2.78, 20.097], [1.54, 2.516, 20.097], [-1.407, 2.776, 20.099]]}, "structure_relaxed_in_r2scan": {"lattice_angstrom": [[4.659, 2.69, 0.0], [-4.659, 2.69, 0.0], [-0.01, 0.005, 34.438]], "species": ["Mo", "Mo", "Mo", "N", "N", "Mo", "Mo", "Mo", "N", "N", "N", "Al", "Al", "Al", "N", "N", "N", "Al", "Al", "Al", "N", "N", "N", "Al", "Al", "Al", "N", "N", "N", "Al", "Al", "Al", "N", "N", "N", "Al", "Al", "Al", "N", "N", "N", "Al", "Al", "Al", "N", "N", "N", "Al", "Al", "Al", "N", "N", "N", "Al", "Al", "Al", "N", "N", "N", "Mo", "Mo", "N", "N", "N", "Mo", "Mo", "Mo", "N", "N", "N", "Mo", "Mo", "Mo", "N", "N", "N", "Mo", "Mo", "Mo", "N", "N", "N"], "cartesian_positions_angstrom": [[-3.107, 3.434, -12.966], [2.966, 3.668, -12.972], [0.142, 3.666, -12.973], [3.11, 1.793, -12.004], [-0.004, 1.794, -11.999], [-1.685, 2.613, -10.758], [-4.53, 2.612, -10.759], [1.553, 2.834, -10.763], [1.552, 0.874, -9.657], [-1.572, 0.906, -9.658], [0.018, 3.596, -9.659], [1.553, 0.902, -7.767], [-1.549, 0.894, -7.768], [-0.005, 3.584, -7.768], [1.552, 2.693, -7.17], [-1.556, 2.688, -7.17], [-4.656, 2.688, -7.17], [-1.554, 2.689, -5.276], [0.001, -0.001, -5.276], [1.553, 2.691, -5.276], [1.553, 0.898, -4.675], [-1.552, 0.896, -4.675], [-0.001, 3.586, -4.675], [1.553, 0.897, -2.781], [-1.553, 0.897, -2.781], [0.0, 3.586, -2.781], [-1.553, 2.69, -2.193], [0.0, 0.0, -2.193], [1.553, 2.69, -2.193], [-1.553, 2.69, -0.294], [0.0, 0.0, -0.294], [1.553, 2.69, -0.294], [1.553, 0.897, 0.294], [-1.553, 0.897, 0.294], [0.0, 3.586, 0.294], [1.553, 0.897, 2.193], [-1.553, 0.897, 2.193], [0.0, 3.586, 2.193], [-1.553, 2.69, 2.781], [0.0, 0.0, 2.781], [1.553, 2.69, 2.781], [-1.552, 2.694, 4.674], [-0.003, -0.002, 4.675], [1.557, 2.688, 4.674], [1.548, 0.893, 5.277], [-1.553, 0.903, 5.277], [0.006, 3.583, 5.277], [1.546, 0.894, 7.168], [-1.552, 0.904, 7.168], [0.007, 3.581, 7.168], [1.569, 2.682, 7.768], [-1.554, 2.706, 7.768], [4.646, 2.68, 7.766], [1.604, 2.657, 9.657], [-1.548, 2.749, 9.656], [-0.053, 5.352, 9.654], [0.07, 3.546, 10.278], [-1.55, 0.976, 10.278], [1.484, 0.856, 10.279], [0.006, 1.784, 11.983], [1.555, 4.489, 11.946], [4.555, 2.675, 12.877], [-1.512, 2.778, 12.861], [1.611, 2.615, 12.854], [0.166, 3.668, 13.988], [-1.725, 1.0, 13.996], [1.546, 0.705, 13.994], [-0.004, 1.784, 15.192], [-3.122, 1.798, 15.496], [-1.558, 4.482, 15.245], [-0.141, 0.114, 16.636], [1.509, 2.524, 16.637], [-1.399, 2.748, 16.635], [0.212, 3.716, 17.805], [-3.114, 3.334, 17.794], [-1.789, 1.029, 17.802], [-0.009, 1.794, 18.708], [-3.116, 1.798, 19.401], [3.093, 1.798, 18.726], [-4.811, 2.776, 20.096], [1.538, 2.531, 20.095], [-1.42, 2.773, 20.093]]}}], "notes_on_the_results": {"notes": ["at this strain the contact's ideal crystal is unstable, and distorts in the cell as it does in the bulk; the interface energy is rough, since a thin film needn't distort just as that bulk does, and each 0.03 eV an atom between them is worth about 0.3 J/m², or 30% of a typical 1 J/m²", "the learned potential has this contact's own cell up to 44% from r²SCAN's, so its choice of cells is less sure"]}, "run_times": ["structure search with the learned potential PET-MAD, 2 runs (82 to 192 atoms): 468 to 955 s each on 16 vCPUs (AMD EPYC).", "r²SCAN relaxation in our DFT code (82 atoms): 323 s on 16 vCPUs (Intel Xeon).", "r²SCAN single point in our DFT code (82 atoms): 266 s on 16 vCPUs (Intel Xeon).", "relaxation of the strained bulk contact with the learned potential PET-MAD (2 atoms): 16 s on 4 vCPUs (Intel Xeon).", "relaxations of a shaken bulk supercell with the learned potential PET-MAD (24 atoms): 31 s on 16 vCPUs (Intel Xeon).", "r²SCAN relaxation of a bulk supercell of the contact in our DFT code (24 atoms): 32 s on 16 vCPUs (Intel Xeon).", "r²SCAN single point of a bulk supercell of the contact in our DFT code, 2 runs (24 atoms): 23 to 24 s each on 16 vCPUs (AMD EPYC, Intel Xeon).", "r²SCAN single points of the bulk references in our DFT code (2 atoms): 6 s on 16 vCPUs (AMD EPYC)."]}